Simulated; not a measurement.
{"formula": "Rb3Pu3VS8", "space_group": "R-3m", "property": "band gap", "method": {"name": "HSE06, without phonons or spin–orbit coupling", "program": "The DFT code, with its own PAW data", "known_error": "We have no test on such magnets, and in our tests on four magnetic dioxides of actinides HSE06 missed the measured gap by 0.3 eV on average."}, "notes": ["HSE06 can open a false gap in a magnetic chalcogenide, pnictide or intermetallic compound of V, Cr, Fe, Co or Ni that is really a metal, or make a real gap far too wide: in one of our tests three times the measured one.", "HSE06 with spin–orbit coupling isn't set up here for magnets.", "Spin–orbit coupling, which is left out, splits a partly filled f shell, and may change this gap markedly.", "The remaining notes are on the crystal's structure and ground state.", "A partly filled 5f shell has several states in r²SCAN, and a calculation can end in one that is up to 0.1 eV per atom above the lowest, with another gap and another ranking of the magnetic orders.", "r²SCAN puts the filled 5f levels of plutonium too high and the empty ones too low, which can close a gap, and then makes its magnetic order unreliable.", "Without a U, r²SCAN+rVV10 can turn an insulating sulfide or selenide with moments into a metal, as r²SCAN did GaV₄S₈ in our tests, though most such metals had no gap in HSE06 either.", "r²SCAN+rVV10 can give a metal moments that are too large, or that the real one lacks, and can choose the wrong order."], "caution": "The crystal's structure or ground state is in some doubt; see the notes after the results.", "structure": {"cell": {"a": 7.952, "c": 23.102}, "sites": [["Rb", "9d", 0.5, 0, 0.5], ["Pu", "9e", 0.5, 0, 0], ["V", "3a", 0, 0, 0], ["S", "6c", 0, 0, 0.2675], ["S", "18h", 0.1541, 0.8459, 0.0594]], "relaxed_in": "r²SCAN+rVV10", "starting_structure": "a calculated one from the Alexandria database"}, "values": {"band_gap_eV": 0.44, "gap_type": null, "least_direct_gap_eV": null, "band_gap_with_spin_orbit_eV": null}, "ground_state": {"method": "r²SCAN+rVV10", "program": "dft", "energy_above_hull_meV_per_atom": 52, "band_gap_eV": 0.0, "band_gap_with_spin_orbit_eV": 0.0, "magnetic_order": "ferromagnetic", "kind_of_order_is_decided_in_this_method": false}, "notes_on_the_results": {"notes": ["By itself the majority spin has a gap of 0.44 eV, and the minority spin one of 3.29.", "The band edges were sought over the whole zone, but the least direct gap wasn't.", "HSE06's state is the lowest that the DFT code found in a search among other orbitals, spin states and valences, in the ground state's cell and magnetic order.", "It lies 6.4 meV per atom below the state that HSE06 reaches without a search, which has no gap.", "Atoms of Pu whose moments are alike in size in r²SCAN+rVV10, at about 4.51 μB, have from 4.44 to 4.81 μB in it.", "Its electrons have less symmetry than the structure, which wasn't relaxed in that state.", "A distortion would probably widen the gap.", "The search can miss a lower state, and doesn't try orders of the charges or orbitals that need a larger cell.", "The gap is from a k-mesh of 50 points, and changes by under 1% on one of 147.", "The remaining notes are on the crystal's structure and ground state.", "The ground state's moments on plutonium are the spins alone, without the orbital moments that spin–orbit coupling brings. The real moments on plutonium, and their order, may be quite different, or they may vanish.", "The magnetic order is undecided, since the lowest states are too close to rank with confidence.", "The V ions lie on a symmetry axis and, by a rough count from the net moment, may have their d level partly filled, and no run started from a Jahn–Teller distortion that alternates from ion to ion. So r²SCAN+rVV10 could have missed a gap that needs such a distortion, or an order of the orbitals or charges.", "Spin–orbit coupling takes the ground state's density of states at the Fermi level from 0.50 to 0.68 per eV per atom. So large a change may come from a sharp peak, and is then unreliable."]}, "run_times": {"this_property": ["HSE06 single point (15 atoms, 50 k-points, spin-polarised): 43 s on 16 vCPUs (Intel Xeon).", "HSE06 search for a lower state of the electrons (15 atoms, 50 k-points, spin-polarised): 23 min on 16 vCPUs (Intel Xeon).", "HSE06 single point with a search for the band edges (15 atoms, 50 k-points, spin-polarised): 42 s on 16 vCPUs (Intel Xeon).", "HSE06 single point with a search for the band edges, on a denser k-mesh (15 atoms, 147 k-points, spin-polarised): 1.9 min on 16 vCPUs (Intel Xeon).", "Together these used 6.9 vCPU-hours."]}}